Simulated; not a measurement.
{"formula": "Cu2MgSnSe4", "space_group": "P-42m", "property": "electronic permittivity and Born charges", "method": {"name": "HSE06 perturbation theory, with the ions held, on the structure from r²SCAN", "program": "dft", "known_error": "In our tests of HSE06 on 19 crystals without moments, the electronic permittivity was typically 2% from the measured one, and at worst 35% too low."}, "notes": ["HSE06, or a U, can also open a gap in a crystal that is really a metal, and an insulator's response then doesn't apply to it.", "The structure's stability wasn't tested in HSE06.", "The remaining notes are on the crystal's structure and ground state.", "The ground state's two gaps alone don't show whether spin–orbit coupling has inverted the bands.", "r²SCAN puts Cu's and Ag's filled d levels too high, so such a compound's gap is typically 0.6 to 1.1 eV too narrow, and can close."], "caution": "Some of these results are doubtful; see the notes after them.", "structure": {"cell": {"a": 5.795, "c": 5.714}, "sites": [["Cu", "2e", 0.5, 0, 0], ["Mg", "1b", 0.5, 0.5, 0.5], ["Sn", "1c", 0, 0, 0.5], ["Se", "4n", 0.2518, 0.2518, 0.2259]], "relaxed_in": "r²SCAN", "starting_structure": "a calculated one from the Open Quantum Materials Database"}, "values": {"electronic_permittivity": null, "refractive_index": null, "principal_refractive_indices": null, "birefringence": null, "reflectance_below_the_gap": null, "electronic_polarisability_Å3_per_formula_unit": null, "electronic_permittivity_tensor": null, "born_charges_e": null}, "ground_state": {"method": "r²SCAN", "program": "dft", "energy_above_hull_meV_per_atom": 25, "magnetic_order": "none"}, "notes_on_the_results": {"notes": ["The numbers that follow are only as calculated, and are too unsure to count as results. The response to a field didn't converge with the k-points of our usual mesh, and no finer one was run.", "Electronic permittivity ε∞, with the ions held: 7.33 in the plane of a and b and 8.11 along c, with a mean of 7.59. Well below the gap and above the vibrations, the mean gives a refractive index of 2.755, and the birefringence is 0.140, with the higher index for a field along c.", "Born charges in e, as means over directions: Cu +0.99, Mg +1.94 (principal values +1.41, +2.21 and +2.21), Sn +2.93, Se −1.71 (principal values −2.45, −1.45 and −1.24).", "The crystal has no gap in r²SCAN, and a separate run found one of 0.46 eV in HSE06. Band gap in HSE06, with spin–orbit coupling: 0.40 eV, against 0.46 eV without it. With it the least direct gap is 0.56 eV.", "Where the gap without exact exchange is narrow or closed, as it is here, HSE06's electronic permittivity can be far off."]}, "run_times": {"this_property": ["HSE06 single point (8 atoms, 48 k-points): 20 s on 16 vCPUs (AMD EPYC).", "HSE06 DFPT permittivity and Born charges with their ground state (8 atoms, 48 k-points): 16 min on 16 vCPUs (AMD EPYC).", "Together these used 4.2 vCPU-hours."]}}